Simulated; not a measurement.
{"formula": "GeO", "space_group": "Pbcm", "property": "Seebeck coefficient against doping and temperature", "of": {"carriers": "holes"}, "method": {"name": "Boltzmann equation at a constant relaxation time, on HSE06's bands with spin–orbit coupling, as our own script fitted them to its levels and r²SCAN's", "program": "The DFT code and BoltzTraP2 26.3.1", "known_error": "In our only tests with gaps over 1 eV in r²SCAN, on three oxides and TiCoSb, whose gaps reach 2.2 eV, it fell short of all 14 measured coefficients, typically by a third."}, "notes": ["BoltzTraP2 interpolated the bands from 353 k-points that symmetry leaves distinct, and misses further points near the edges by about 1 meV.", "Each mass is that of one parabolic band with as many holes and the same conductivity or Seebeck coefficient.", "The values without an axis are for grains of all orientations side by side.", "While one sign of carrier conducts, the coefficient depends on how the relaxation time changes with energy, and not on its length. The second set of values has scattering in proportion to the density of states, which in doped crystals missed measurements by more, nearly always falling short, and sometimes had the wrong sign.", "Doping only moves the Fermi level in the static crystal's bands, which is crude at 10²¹ per cm³. Phonon drag and polarons are left out, and whether the crystal can be so doped or so heated isn't calculated.", "The remaining notes are on the crystal's structure and ground state.", "The gap in r²SCAN+rVV10 is typically 20 to 30% too narrow, by our tests."], "caution": "Some of these results are doubtful; see the notes after them.", "structure": {"cell": {"a": 5.424, "b": 5.008, "c": 4.371}, "sites": [["Ge", "4d", 0.2164, 0.0269, 0.25], ["O", "4d", 0.1161, 0.3957, 0.25]], "relaxed_in": "r²SCAN+rVV10", "starting_structure": "a guess, made by putting other elements into another crystal's structure, and relaxing or resizing it with learned potentials"}, "values": {"net_doping_per_cm3": [1e+18, 1e+19, 1e+20, 1e+21], "seebeck_coefficient_microvolt_per_K": {"300 K": [612, 414, 220, 61], "600 K": [688, 490, 293, 111], "900 K": [734, 535, 338, 151]}, "seebeck_coefficient_with_scattering_by_density_of_states_microvolt_per_K": {"300 K": [583, 386, 198, 47], "600 K": [662, 463, 267, 86], "900 K": [700, 502, 305, 113]}, "seebeck_coefficient_by_axis_microvolt_per_K": {"a": {"300 K": [612, 414, 218, 57], "600 K": [683, 484, 287, 103], "900 K": [723, 525, 327, 136]}, "b": {"300 K": [613, 415, 225, 69], "600 K": [700, 502, 305, 123], "900 K": [748, 550, 352, 163]}, "c": {"300 K": [614, 416, 222, 65], "600 K": [695, 497, 301, 125], "900 K": [754, 557, 360, 181]}}, "conductivity_over_relaxation_time_1e18_per_ohm_m_s": {"300 K": [0.018, 0.18, 1.8, 18], "600 K": [0.018, 0.18, 1.8, 18], "900 K": [0.018, 0.18, 1.8, 17]}, "conductivity_over_relaxation_time_by_axis_1e18_per_ohm_m_s": {"a": {"300 K": [0.035, 0.35, 3.5, 33], "600 K": [0.034, 0.34, 3.4, 32], "900 K": [0.032, 0.32, 3.2, 30]}, "b": {"300 K": [0.01, 0.099, 0.98, 11], "600 K": [0.011, 0.11, 1.1, 12], "900 K": [0.011, 0.11, 1.1, 12]}, "c": {"300 K": [0.0085, 0.085, 0.85, 8.9], "600 K": [0.0087, 0.087, 0.88, 9.2], "900 K": [0.0092, 0.092, 0.93, 9.8]}}, "fermi_level_below_the_valence_band_top_eV": {"300 K": [-0.12, -0.06, 0.01, 0.15], "600 K": [-0.29, -0.17, -0.05, 0.14], "900 K": [-0.48, -0.3, -0.12, 0.12]}, "conductivity_mass_in_electron_masses": {"300 K": [1.6, 1.6, 1.6, 1.6], "600 K": [1.6, 1.6, 1.6, 1.6], "900 K": [1.6, 1.6, 1.6, 1.6]}, "seebeck_mass_in_electron_masses": {"300 K": [2.5, 2.5, 2.5, 2.1], "600 K": [2.3, 2.3, 2.2, 2.0], "900 K": [2.1, 2.1, 2.1, 2.0]}, "highest_power_factor_over_relaxation_time_1e10_W_per_m_K2_s": {"300 K": 9.6, "600 K": 23, "900 K": 39}, "doping_at_that_power_factor_per_cm3": {"300 K": 3e+20, "600 K": 6e+20, "900 K": 1e+21}, "seebeck_coefficient_at_that_power_factor_microvolt_per_K": {"300 K": 147, "600 K": 152, "900 K": 151}, "gap_of_these_bands_eV": 3.09}, "ground_state": {"method": "r²SCAN+rVV10", "program": "dft", "energy_above_hull_meV_per_atom": 278, "magnetic_order": "none"}, "notes_on_the_results": {"notes": ["The bands are r²SCAN's, corrected by a fit to HSE06's own levels at 59 k-points. Near the edges the fit misses a point that is left out of it by about 2 meV, on average.", "The bands have a gap of 3.09 eV, against a gap of 2.53 eV in r²SCAN with spin–orbit coupling.", "Within 0.3 eV of their top, the valence bands have maxima at a point near k = (0, 0.12, 0) (2 valleys). Here k is in the reciprocal axes of the conventional cell. Valleys with a barrier of under 15 meV between them count as one.", "The highest power factor is sought among the dopings of 10¹⁷ to 10²¹ per cm³ that give the coefficient the carriers' own sign, and leave the Fermi level within 0.5 eV of the gap. At 900 K it is still rising at one of those limits.", "The remaining notes are on the crystal's structure and ground state.", "Another structure of this formula, one built by analogy with a form of PbO, in space group Pca2_1, lies 108 meV per atom below the crystal."]}, "run_times": {"this_property": ["r²SCAN single point, 2 runs (8 atoms): 4 s (72 k-points) and 8 s (300 k-points) on 4 vCPUs (AMD EPYC).", "r²SCAN single point with band energies, 3 runs (8 atoms, 72 k-points): from 4 s (bands at 24 k-points) to 9 s (bands at 115 k-points) on 4 vCPUs (AMD EPYC), summing to 19 s.", "r²SCAN+SOC single point with band energies, 5 runs (8 atoms, 72 k-points): from 7 s (bands at 94 k-points) to 13 s (bands at 93 k-points) on 16 vCPUs (AMD EPYC), summing to 52 s.", "r²SCAN+SOC single point with band energies, 2 runs (8 atoms, 72 k-points): 11 s (bands at 12 k-points) and 14 s (bands at 18 k-points) on 4 vCPUs (AMD EPYC).", "Gaussian-process model of a hybrid's correction to the bands, 3 runs: 1 s each on 4 vCPUs (AMD EPYC), summing to 3 s.", "HSE06+SOC single point with band energies, 2 runs (8 atoms, 36 k-points, light settings): 41 s (bands at 20 k-points) and 42 s (bands at 27 k-points) on 16 vCPUs (AMD EPYC).", "BoltzTraP2, band interpolation and Boltzmann transport (8 atoms, 7 bands, 353 irreducible k-points): 5 s on 4 vCPUs (AMD EPYC).", "BoltzTraP2, band interpolation and search for valleys (8 atoms, 7 bands, 353 irreducible k-points): 3 s on 4 vCPUs (AMD EPYC).", "Together these used 40 vCPU-minutes."]}}